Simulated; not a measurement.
{"what": "The least recoil energy that knocks SiI off a surface, as in sputtering and in the ion step of plasma atomic layer etching", "surface": "Si(111), with one H on each top Si atom, then modified (H replaced by I: 1 in the cell, or 0.9 per nm²)", "kick": "It's given to the group SiI, led by its Si, along the outward normal. All its atoms get the same velocity, whereas a real collision usually hits one. Of a recoil of the Si alone, only 18% would be the motion of the group as a whole, so its threshold could be quite different.", "series": "Other records change the material, its ending, the modifier, its coverage, the kicked atoms or the angle.", "method": "Born–Oppenheimer molecular dynamics in plane-wave PAW DFT, with r²SCAN in VASP, a cutoff of 400 eV and no dipole correction. It has a shifted 2×2 mesh, Gaussian smearing of 0.08 eV, whose free energy it follows, and the PAW files H, I and Si.", "search": "The kicked atoms are given one common velocity, and the rest start still, at 0 K. Velocity Verlet moves them on VASP's forces, with no thermostat and a time step that keeps each move under about 0.1 Å. As bonds stretch, the electrons are solved again from spin-polarised starts, and a lower state is taken. A trial near the threshold then goes back to about where that state became the lower. The energy that it still gains is added to the outward motion of the kicked atoms and their ligands. A trial ends once the leading atom has turned back, or has come clear, with whatever it carries, by 2.5 Å more than the covalent radii's sum and at least 4 Å, or by 0.8 Å less once it's over the whole slab and pulled by under 0.2 eV/Å. One that does neither in 1.6 ps or 700 steps, or that nears the slab's next image, counts as not leaving. One that is clear counts as leaving if it has energy to spare. That is its kinetic energy along the normal, less the binding that remains and the numerical drift of the total energy, of which a hot molecule, or one with atoms that weren't kicked, is charged only its rise's share. The binding comes from the slab and the fragment calculated apart, each neutral and as it stands. Kicks are tried until one that takes it off and one that doesn't lie within 6%. That assumes that a stronger kick never does less, which can fail where the atom runs into others or can take them with it. Where that seemed likely, a weaker kick was tried too.", "limits": "This is one site and one direction, and counts only the first flight. What leaves is taken to be neutral, and the electrons stay in their lowest state that was found. Their total spin is free to change, which a real flight may be too quick for, and would then cost more. There are no vibrations, which would spread the threshold, and no spin–orbit coupling, which would lower it for a heavy open-shell atom. It isn't the ion energy at which sputtering begins, since an ion passes on only part of its energy, and that has to be turned outwards.", "check_against_measurements": "Three thresholds in r²SCAN were checked against electron-beam damage. A threshold's largest part is the energy to free an atom, which was checked by 24 elements' cohesive energies, without zero-point or spin–orbit terms. In r²SCAN those are a mean of 0.36 eV (6%) off, and the differences between elements 0.51 eV (25%), of which 94% have the right sign. The three thresholds meet the marks that were set beforehand, but those differences miss theirs, of 20%, so a comparison between elemental solids is rough. Si's own cohesive energy is 4.67 eV, 0.2% over its sublimation enthalpy at 298 K (CODATA, 1989). Its bonds to other elements weren't checked.", "slab": "H₁₇ISi₅₄, over 115 Å². The slab was cut from the bulk crystal, with 3 bilayers and an H-capped back. The lowest bilayer and its H are held. The modified layer is the lowest, in r²SCAN+rVV10 in our DFT code, of those that learned potentials proposed after 4,668 trial structures. A plasma leaves a layer that is less ordered, and often thicker. Its lattice is r²SCAN+rVV10's, from our DFT code. Its free atoms were relaxed in r²SCAN in VASP, to a largest force of 0.03 eV/Å.", "threshold_in_r²SCAN": {"eV": 30.0, "between_eV": [29.17, 30.81], "found": "as the middle of those two kicks, to within 2.7%", "the_Si_leaves_just_above_it_as": "SiI, so stretched that it may come apart", "ratio_to_the_frozen_removal_energy": 4.74}, "doubts": ["Some of these results are doubtful; see the notes after them."], "the_kicked_atoms": {"about": "In r²SCAN, before the kick. Bonds are judged by distance, up to 1.25 times the covalent radii's sum, but none is counted between a compound's cations, and only one for an H on a non-metal. Bader's charges scatter by about 0.1 e between like atoms, and divide a bond between the host's own atoms unreliably.", "kicked_mass_Da": 155.0, "depth_of_the_Si_under_the_highest_atom_Å": 2.49, "bonds_to_the_rest_Å": {"Si–Si": [2.34, 2.34, 2.35]}, "bonds_within_the_group_Å": {"Si–I": [2.49]}, "Bader_charges_e": {"the_kicked_Si": 0.22, "the_whole_group": -0.31, "mean_of_the_atoms_that_hold_it": {"Si": 0.0}}, "the_slab's_gap_on_these_k_points_eV": 1.46}, "frozen_removal_energy": {"about": "The energy to take the kicked atoms far away with every atom frozen, theirs and the slab's, as single points on the r²SCAN structure. The slab and the free atoms are each neutral, and each the lowest that a few starting spins led to. The other methods start from r²SCAN's electronic states, and only rVV10 has long-range dispersion. Nothing relaxes, so it's more than a desorption energy.", "eV": {"r²SCAN": 6.33, "r²SCAN+rVV10": 6.62, "PBEsol": 6.18, "RPBE": 5.32, "HSE06": 6.45}, "the_methods": "agree that it costs energy", "spread_eV": 1.29, "spread_%_of_r²SCAN's": 20.5, "moments_in_r²SCAN_μB": {"free SiI": 1, "the slab that is left": 0.0}, "note": "A level of the slab's is partly filled, by the smearing or at only some k-points, so its moment isn't an isolated vacancy's."}, "trials_in_r²SCAN": [{"kick_eV": 9.158, "outcome": "the Si turned back", "kicked_atoms_that_tore_off_the_Si": ["I"], "others_that_flew_clear_and_were_taken_out": ["I, with 4.25 eV along the normal"], "after_fs": 109, "steps_calculated": 50, "highest_rise_of_the_group's_centre_Å": 2.09, "gained_by_changes_of_spin_state_eV": 0.03, "drift_of_the_total_energy_%_of_the_kick": 0.5}, {"kick_eV": 11.45, "outcome": "the Si turned back", "kicked_atoms_that_tore_off_the_Si": ["I"], "others_that_flew_clear_and_were_taken_out": ["I, with 6.22 eV along the normal"], "after_fs": 93, "steps_calculated": 45, "highest_rise_of_the_group's_centre_Å": 2.21, "gained_by_changes_of_spin_state_eV": 0.03, "drift_of_the_total_energy_%_of_the_kick": 0.5}, {"kick_eV": 14.31, "outcome": "the Si turned back", "kicked_atoms_that_tore_off_the_Si": ["I"], "others_that_flew_clear_and_were_taken_out": ["I, with 8.62 eV along the normal"], "after_fs": 82, "steps_calculated": 38, "highest_rise_of_the_group's_centre_Å": 2.36, "gained_by_changes_of_spin_state_eV": 0.02, "drift_of_the_total_energy_%_of_the_kick": 0.3}, {"kick_eV": 22.18, "outcome": "the Si turned back", "kicked_atoms_that_tore_off_the_Si": ["I"], "others_that_flew_clear_and_were_taken_out": ["I, with 15.02 eV along the normal"], "after_fs": 68, "steps_calculated": 42, "highest_rise_of_the_group's_centre_Å": 2.86, "gained_by_changes_of_spin_state_eV": 0.02, "drift_of_the_total_energy_%_of_the_kick": 0.2}, {"kick_eV": 27.61, "outcome": "the Si turned back", "kicked_atoms_that_tore_off_the_Si": ["I"], "others_that_flew_clear_and_were_taken_out": ["I, with 18.23 eV along the normal"], "after_fs": 85, "steps_calculated": 52, "highest_rise_of_the_group's_centre_Å": 3.49, "gained_by_changes_of_spin_state_eV": 0.02, "drift_of_the_total_energy_%_of_the_kick": 0.2}, {"kick_eV": 29.17, "outcome": "Si comes clear, but would fall back", "kicked_atoms_that_tore_off_the_Si": ["I"], "others_that_flew_clear_and_were_taken_out": ["I, with 18.61 eV along the normal"], "after_fs": 156, "steps_calculated": 88, "highest_rise_of_the_group's_centre_Å": 3.77, "kinetic_energy_along_the_normal_eV": 0.04, "binding_that_remains_eV": 0.16, "spare_eV": -0.17, "gained_by_changes_of_spin_state_eV": 0.01, "drift_of_the_total_energy_%_of_the_kick": 0.2}, {"kick_eV": 30.81, "outcome": "SiI leaves, and is so stretched that it may come apart", "kicked_atoms_that_tore_off_the_Si": ["I"], "after_fs": 109, "steps_calculated": 70, "highest_rise_of_the_group's_centre_Å": 4.12, "kinetic_energy_along_the_normal_eV": 19.63, "binding_that_remains_eV": 0.16, "spare_eV": 19.43, "gained_by_changes_of_spin_state_eV": 0.01, "drift_of_the_total_energy_%_of_the_kick": 0.2}, {"kick_eV": 34.38, "outcome": "SiI leaves, and is so stretched that it may come apart", "after_fs": 83, "steps_calculated": 71, "highest_rise_of_the_group's_centre_Å": 4.87, "kinetic_energy_along_the_normal_eV": 24.64, "binding_that_remains_eV": 0.13, "spare_eV": 24.45, "gained_by_changes_of_spin_state_eV": 0.02, "drift_of_the_total_energy_%_of_the_kick": 0.2}], "the_slowest_flight_that_left": {"about": "In r²SCAN, after the kick of 30.81 eV. The rise, the kinetic energy and the pull are along the normal, for the centre of mass of the kicked atoms with any ligands that hung on them, less any that have broken away. Their moment is that within the PAW spheres, which hold only part of it.", "columns": ["fs", "rise_Å", "kinetic_energy_eV", "the_cell's_potential_energy_eV", "pull_back_eV_per_Å", "moment_μB"], "rows": [[8.57, 0.53, 29.92, 0.87, 3.29, 0.0], [17.36, 1.06, 27.71, 2.73, 4.75, 0.0], [26.26, 1.57, 25.43, 4.41, 3.57, 0.22], [35.29, 2.07, 23.97, 5.54, 2.42, 0.22], [44.46, 2.56, 22.96, 6.44, 1.97, 0.15], [53.79, 3.06, 21.99, 7.36, 1.91, 0.16], [63.31, 3.55, 21.15, 8.3, 1.49, 0.16], [73.0, 4.04, 20.53, 9.12, 1.01, 0.16]], "hardest_pull_eV_per_Å": 4.77, "at_a_rise_of_Å": 1.23, "as_SiI_comes_clear": {"angle_from_the_normal_deg": 0, "kinetic_energy_of_its_sideways_motion_eV": 0.0, "kinetic_energy_of_its_rotation_and_vibration_eV": 0.72, "kinetic_energy_of_the_slab_eV": 0.42, "largest_move_of_an_atom_of_the_slab_Å": 0.41}}, "tests_of_the_method": {"The frozen removal energy in r²SCAN on a Γ-centred 3×3 mesh": {"eV": 6.32, "difference_eV": 0.0, "difference_%": 0.0}}, "structure": {"about": "In Å, with atoms counted from 0.", "cell": [[11.531, 0.0, 0.0], [-5.766, 9.986, 0.0], [0.0, 0.0, 25.0]], "symbols": ["Si", "Si", "Si", "Si", "Si", "Si", "Si", "Si", "Si", "Si", "Si", "Si", "Si", "Si", "Si", "Si", "Si", "Si", "H", "H", "H", "H", "H", "H", "H", "H", "H", "Si", "Si", "Si", "Si", "Si", "Si", "Si", "Si", "Si", "Si", "Si", "Si", "Si", "Si", "Si", "Si", "Si", "Si", "Si", "Si", "Si", "Si", "Si", "Si", "Si", "Si", "Si", "Si", "Si", "Si", "Si", "Si", "Si", "Si", "Si", "Si", "H", "H", "H", "H", "H", "H", "H", "H", "I"], "positions": [[1.922, 7.767, 3.496], [5.766, 1.11, 3.496], [3.844, 4.438, 3.496], [5.766, 7.767, 3.496], [9.609, 1.11, 3.496], [7.687, 4.438, 3.496], [-1.922, 7.767, 3.496], [1.922, 1.11, 3.496], [0.0, 4.438, 3.496], [0.0, 6.658, 4.28], [3.844, 0.0, 4.28], [1.922, 3.329, 4.28], [3.844, 6.658, 4.28], [7.687, 0.0, 4.28], [5.766, 3.329, 4.28], [-3.844, 6.658, 4.28], [0.0, 0.0, 4.28], [-1.922, 3.329, 4.28], [1.922, 7.767, 2.0], [5.766, 1.11, 2.0], [3.844, 4.438, 2.0], [5.766, 7.767, 2.0], [9.609, 1.11, 2.0], [7.687, 4.438, 2.0], [-1.922, 7.767, 2.0], [1.922, 1.11, 2.0], [0.0, 4.438, 2.0], [3.843, 6.658, 6.63], [7.689, 0.003, 6.627], [5.764, 3.33, 6.63], [-3.846, 6.658, 6.629], [-5.769, 9.989, 6.627], [-1.923, 3.328, 6.627], [0.0, 6.658, 6.629], [3.843, 0.003, 6.629], [1.921, 3.33, 6.63], [1.922, 5.548, 7.419], [0.001, 8.88, 7.41], [3.843, 2.22, 7.419], [5.765, 5.549, 7.419], [3.843, 8.877, 7.417], [7.687, 2.22, 7.416], [-1.923, 5.547, 7.41], [-3.846, 8.879, 7.41], [0.0, 2.221, 7.417], [5.765, 5.55, 9.772], [3.843, 8.879, 9.768], [7.686, 2.221, 9.769], [-1.923, 5.534, 9.765], [-3.859, 8.887, 9.764], [-0.001, 2.221, 9.769], [1.921, 5.55, 9.772], [0.012, 8.886, 9.764], [3.842, 2.221, 9.772], [3.843, 4.44, 10.534], [1.924, 7.767, 10.538], [5.765, 1.115, 10.538], [7.684, 4.439, 10.538], [5.762, 7.767, 10.538], [9.609, 1.111, 10.531], [0.003, 4.438, 10.538], [-1.923, 7.769, 10.472], [1.921, 1.115, 10.538], [1.927, 7.775, 12.03], [7.688, 4.432, 12.03], [9.608, 1.111, 12.024], [-0.003, 4.432, 12.03], [5.759, 7.774, 12.03], [1.913, 1.114, 12.03], [5.773, 1.114, 12.03], [3.843, 4.44, 12.026], [-1.922, 7.769, 12.959]], "held_atoms": [0, 1, 2, 3, 4, 5, 6, 7, 8, 9, 10, 11, 12, 13, 14, 15, 16, 17, 18, 19, 20, 21, 22, 23, 24, 25, 26], "kicked_atoms": [61, 71], "direction_of_the_kick": [0, 0, 1], "moves_of_over_0.2_Å_by_the_end_of_the_trial_at_30.81_eV": {"Si 37": [-0.06, -0.04, 0.29], "Si 42": [0.0, 0.07, 0.29], "Si 43": [0.08, -0.05, 0.26], "Si 48": [-0.04, 0.27, 0.31], "Si 49": [0.22, -0.13, 0.29], "Si 52": [-0.26, -0.1, 0.31], "Si 61": [-0.08, 0.05, 3.92], "I 71": [0.0, 0.0, 6.28]}}, "notes_on_the_results": {"doubts": ["A kick of 9.158 eV already tears I off the Si, which stays. So the kick that the Si needs doesn't show how strongly it's held."]}, "run_times": ["r²SCAN relaxation in VASP (72 atoms): 262 s on 32 vCPUs (AMD EPYC).", "single point in VASP (r²SCAN), 7 runs (70 to 72 atoms): 48 to 365 s each on 32 vCPUs (AMD EPYC).", "single points of a free atom or molecule in VASP, in several spin states (r²SCAN), 4 runs (1 to 2 atoms): 33 to 153 s each on 16 vCPUs (AMD EPYC, Intel Xeon).", "a leg of a r²SCAN trajectory in VASP, 15 runs (72 atoms): 534 to 5,697 s each on 32 vCPUs (AMD EPYC, Intel Xeon).", "single points in VASP (r²SCAN, r²SCAN+rVV10, PBEsol, RPBE), 2 runs (70 to 72 atoms): 103 to 172 s each on 32 vCPUs (AMD EPYC).", "single points of a free atom or molecule in VASP, in several spin states (r²SCAN, r²SCAN+rVV10, PBEsol, RPBE) (2 atoms): 59 s on 16 vCPUs (Intel Xeon).", "r²SCAN single point in VASP, with Bader's charges by critic2 (72 atoms): 118 s on 32 vCPUs (AMD EPYC).", "single points in VASP (r²SCAN, HSE06), 2 runs (70 to 72 atoms): 597 to 740 s each on 32 vCPUs (AMD EPYC, Intel Xeon).", "single points of a free atom or molecule in VASP, in several spin states (r²SCAN, HSE06) (2 atoms): 85 s on 16 vCPUs (AMD EPYC)."]}